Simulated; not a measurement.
{"formula": "LaTeCl", "space_group": "Pnma", "property": "orbital make-up of the electronic states", "method": {"name": "r²SCAN+rVV10, with Löwdin's projections of the states", "program": "our DFT code", "known_error": "In our tests on 61 crystals, our DFT code and VASP agreed within 0.05 eV on a centre and 1 point on a share nine times in ten, but another choice of orbitals often changes a share by 10 to 60% of itself, and typically moves a centre by 0.1 eV, or by 0.3 for an early metal's d and 0.7 for a metal's p."}, "notes": ["Our DFT code projects the states on free atoms' orbitals, made orthogonal by Löwdin's method, and our own script averages over energy, so counts and shares are approximate.", "A shell's centre is the mean energy of the middle 80% of its filled states, over all its element's atoms, and its marks are the means around their 10% and 90% points. Its count includes its share of the bonds, so a formally empty shell has one too.", "Energies are from the valence-band top, and states are counted down to −12 eV, or −17 for La 5d, Te 5s, Te 5p and Cl 3p. A shell may have gaps between its marks, so its centre is a mean and needn't be a level. Weight in a distant band can pull a mark far out, and the centre too.", "The shares of the highest filled and the lowest empty state are means over any states that are degenerate with them. Those within 0.3 eV can differ, since a flatter band nearby can outweigh that state.", "The rest of the states lies in shells that aren't named, such as most elements' outer s, or in no orbital, as between the atoms. Most metals' empty p shells aren't projected on, so their neighbours' counts and shares take in part of that weight.", "The d shell of La is wide enough to take in part of the neighbours' states, so its weight in the filled states can be too high.", "The f shell of La is empty in the free atom, so its count is mixed in from other states, and its weight in the filled states depends much on the projection.", "r²SCAN puts the empty f levels of La too low, so their share of the lowest empty states can be too high.", "These states are calculated without spin–orbit coupling, which would split Te 5p.", "The remaining notes are on the crystal's structure and ground state.", "The gap in r²SCAN+rVV10 is typically 20 to 30% too narrow, by our tests.", "With spin–orbit coupling a gap in r²SCAN+rVV10 is usually too narrow, so it needn't be nearer the real one than the gap without."], "structure": {"cell": {"a": 7.963, "b": 4.523, "c": 9.409}, "sites": [["La", "4c", 0.2379, 0.25, 0.1311], ["Te", "4c", 0.4621, 0.25, 0.8311], ["Cl", "4c", 0.3649, 0.25, 0.4404]], "relaxed_in": "r²SCAN+rVV10", "starting_structure": "a calculated one from the Materials Project"}, "values": {"filled_shells": {"La 5d": {"electrons_per_atom": 1.7, "centre_eV": null, "lower_mark_eV": null, "upper_mark_eV": -0.9}, "La 4f": {"electrons_per_atom": 0.2, "centre_eV": -1.85, "lower_mark_eV": -4.8, "upper_mark_eV": -0.5}, "Te 5s": {"electrons_per_atom": 1.7, "centre_eV": -10.1, "lower_mark_eV": -10.4, "upper_mark_eV": -9.6}, "Te 5p": {"electrons_per_atom": 4.5, "centre_eV": -1.54, "lower_mark_eV": -3.2, "upper_mark_eV": -0.6}, "Cl 3p": {"electrons_per_atom": 5.4, "centre_eV": -4.46, "lower_mark_eV": -5.2, "upper_mark_eV": -2.9}}, "shares_within_0.3_eV_of_the_valence_band_top_percent": {"Te 5p": 75, "Cl 3p": 11, "La 5d": 8, "La 4f": 3, "the rest": 3}, "shares_within_0.3_eV_of_the_conduction_band_bottom_percent": {"La 5d": 73, "La 4f": 16, "Te 5p": 1, "Cl 3p": 1, "the rest": 9}, "shares_of_the_highest_filled_state_percent": {"Te 5p": 73, "Cl 3p": 16, "La 5d": 8, "the rest": 2}, "shares_of_the_lowest_empty_state_percent": {"La 5d": 79, "La 4f": 10, "the rest": 10}}, "ground_state": {"method": "r²SCAN+rVV10", "program": "our DFT code", "energy_above_hull_meV_per_atom": 0, "magnetic_order": "none"}, "notes_on_the_results": {"notes": ["Part of La 5d lies far down, among the s bands, which pull its lower mark down to −9.8 eV, and can pull its centre too, which comes out at −3.33 eV, so neither is given as a value."]}, "run_times": {"this_property": ["Our DFT code, r²SCAN+rVV10 single point with density of states (12 atoms, 72 k-points, 504-point k-mesh for the density of states): 33 s on 16 vCPUs (AMD EPYC)."]}}